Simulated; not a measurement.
{"formula": "PbS", "space_group": "Fm-3m", "property": "the gap in a hybrid made for molecules, with unscreened exchange at long range", "method": {"name": "a long-range corrected hybrid, starting from the crystal as relaxed in r²SCAN+rVV10", "program": "dft", "settings": {"hybrid": "CAM-B3LYP"}, "run_in": "CAM-B3LYP", "as_run": ["The DFT code calculated the crystal as relaxed in r²SCAN+rVV10, with no atom moved, in CAM-B3LYP, which has 19% exact exchange at short range and 65% at long range, with parameters fitted to molecules."], "in_general": "CAM-B3LYP (Yanai et al., 2004) and LC-ωPBE (Vydrov and Scuseria, 2006) lack a crystal's screening. Spin–orbit coupling and zero-point motion are left out. Allowing for those, in our tests CAM-B3LYP's gaps were 1 to 3 eV too wide in semiconductors and main-group oxides, and LC-ωPBE's 4 to 5, reaching 5 and 7 with partly filled d shells. CAM-B3LYP was within about 1 eV in alkali halides and alkaline-earth fluorides. The DFT code gives the levels and the moments. Our own scripts find the band edges, taking levels between the k-mesh's points from a like hybrid of shorter range.", "caveats": ["Spin–orbit coupling, which is left out, may narrow this gap. In our tests on 186 insulators with lead, pooled over methods from PBE and r²SCAN to hybrids and G₀W₀, it took 0.3 eV off the gap in the median, and up to 1.4."]}, "notes": ["The DFT code calculated the crystal as relaxed in r²SCAN+rVV10, with no atom moved, in CAM-B3LYP, which has 19% exact exchange at short range and 65% at long range, with parameters fitted to molecules."], "values": {"band_gap_by_CAM-B3LYP_in_eV": 3.13}, "structure": {"cell": {"a": 5.941}, "sites": [["Pb", "4a", 0, 0, 0], ["S", "4b", 0.5, 0.5, 0.5]], "relaxed_in": "r²SCAN+rVV10", "starting_structure": "a measured one from the Crystallography Open Database"}, "notes_on_the_results": {"notes": ["Band gap (CAM-B3LYP): 3.13 eV, direct, at L. Spin–orbit coupling, which is left out, may narrow this gap. In our tests on 186 insulators with lead, pooled over methods from PBE and r²SCAN to hybrids and G₀W₀, it took 0.3 eV off the gap in the median, and up to 1.4. r²SCAN+rVV10's own gap is 0.59 eV, and direct."]}, "run_times": {"this_calculation": ["CAM-B3LYP single point (2 atoms, 7×7×7 k-mesh): 7 s on 16 vCPUs (Intel Xeon).", "The DFT code, double-range-separated hybrid single point with band energies (2 atoms, 7×7×7 k-mesh, bands at 1 k-point): 9 s on 16 vCPUs (Intel Xeon).", "Together these used 4.3 vCPU-minutes."]}}